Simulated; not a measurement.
{"molecule": "Nb(O)H3", "what": "How trihydridooxoniobium ionises, takes up an electron and breaks into ions, in the gas", "formula": "H3NbO", "about": "Each species is calculated as one molecule in vacuum, in its lowest form found. Molecules are chosen to fill series, and some have never been made.", "series": ["The ions of M(O)H3, in the gas", "The ions of Nb(O)X3, in the gas", "The ions of Nb(O)Hₙ, in the gas", "Ions by the loss of O from M(O)H3, in the gas", "Ions by the loss of O from Nb(O)X3, in the gas", "Ions by the loss of O from Nb(O)Hₙ, in the gas", "Ions by the loss of H from M(O)H3, in the gas", "Ions by the loss of X from Nb(O)X3, in the gas", "Ions by the loss of H from Nb(O)Hₙ, in the gas"], "method": {"program": "PySCF 2.15.1, with density fitting. Our own code converges most of its orbitals, by direct minimisation, moves the atoms, and does some of its sums in a faster order.", "structures": "Relaxed in ωB97X-D3(BJ) and def2-TZVP (def2-SVP on C and H past 12 atoms), with core potentials beyond Kr, and with diffuse s and p functions for an anion. Differences of its forces gave the harmonic vibrations. Hirshfeld's charges and spins rest on spherical, spin-restricted Hartree–Fock atoms in their ground configurations, with fractional fillings.", "search": "A neutral's shapes, conformers and spins were searched with the learned potential OrbMol-v2, and then with DFT. Each ion was relaxed in its likely spins, first in def2-SVP, from the neutral's structure, from forms that the potential proposed and, with up to 8 atoms, from stretched and bent ones. It's the lowest form that any start reached, even if its bonds changed. Other isomers weren't searched for, and may lie lower. For Nb(O)H3⁺ and Nb(O)H2⁺, a low form with other bonds that the search had passed over was then tried in ωB97M-V. Whatever its spin, such a further form is given only if, with the shared terms, it's over 0.05 eV below the first in ωB97M-V, and below it in another functional too.", "energies": "Differences of single points on those structures, with all electrons and scalar relativity (X2C), in x2c-TZVPPall with diffuse s, p and d functions (on H, x2c-TZVPall with a diffuse s). Each electronic state is the lowest found in ωB97X-D3(BJ), and the other methods start from it. Open shells are unrestricted, and so is a singlet where that was found to lower it. The main method is ωB97M-V, whose VV10 term is added after convergence, and B2GP-PLYP is a double hybrid. Each species has the spin that is lowest in ωB97M-V, unless all three other functionals put another lower. PBE0, and r²SCAN more so, tend to spread a hole or an extra electron too widely, which makes such ions too stable. An anion counts only if it holds its electron, in ωB97M-V and at its own structure, since the energy of one that doesn't depends on the basis.", "CCSD(T)": "On BHandHLYP's determinant of the same state, in x2c-QZVPPall with diffuse s to f functions (on H, x2c-TZVPPall with diffuse s and p). The empty orbitals are cut to the natural ones with fillings over about 10⁻⁴, and MP2 adds the rest. The valence is correlated, with the outer core of groups 1 to 12 and the filled d shell of groups 13 and 14. It isn't extrapolated to a complete basis.", "shared_terms": "Every method's value includes the same spin–orbit shift, from two-component X2C with Boettger's screening, in a split-valence basis, with 30% exact and 70% non-collinear Slater exchange, whose spin part is scaled where a transition metal's spin would otherwise change. In tests that scaling itself lowered a state by up to 0.14 eV (2% of an ionisation energy), and which states had it isn't recorded. The shift can also miss much of a degenerate level's lowering, which matters most in small radicals of heavy metals. Adiabatic values and thresholds are for 0 K, with the same unscaled zero-point energies. Vertical ones have none. An affinity is positive where the anion lies below the neutral.", "neutrals_whose_search_was_refined_in_PBE0-D3(BJ)_in_dft": ["Nb(O)H3", "Nb(O)H2"]}, "checks_against_measurements": ["On 24 measured vertical ionisation energies of transition metals' compounds (d⁰ and d¹⁰ halides and oxides, metallocenes and two carbonyls), ωB97M-V is off by a mean of 0.22 eV (2.3%), which passes the limit of 5% that was set beforehand, as do its trends. It had no case like this one, so this counts as unchecked.", "On 23 measured adiabatic ionisation energies of transition metals' compounds (small oxides, carbonyls, Cp compounds and three monofluorides), ωB97M-V is off by a mean of 0.22 eV (2.9%), which passes the limit of 5% that was set beforehand, as do its trends. It had no case like this one, so this counts as unchecked.", "On 36 measured adiabatic electron affinities of transition metals' compounds (mostly oxides and carbonyls, with only two halides), ωB97M-V is off by a mean of 0.20 eV (9.8%), which passes the limit of 12% that was set beforehand, as do its trends. It had no case like this one, so this counts as unchecked.", "On 14 measured vertical detachment energies (two thirds of them of metal halides' closed-shell anions), ωB97M-V is off by a mean of 0.13 eV (2.7%), but that is too few to judge. It gave no value for 1 more. Its mean signed error is -2.0%, and its largest is 0.22 eV. Its differences between related molecules are 17% off, and 5 of the 5 that are clearly not zero have the right sign. The other methods' mean errors are PBE0-D3(BJ) 11.1% on 14, r²SCAN-D4 15.0% on 14, B2GP-PLYP-D3(BJ) 5.4% on 14, CCSD(T) 1.2% on 14.", "On 16 measured thresholds of dissociative ionisation (of halomethanes, three hydrides and three carbonyls), ωB97M-V is off by a mean of 0.25 eV (2.1%), which passes the limit of 3% that was set beforehand, as do its trends. It had no case like this one, so this counts as unchecked.", "Vertical affinities and the other thresholds have no check of their own."], "check_of_the_search": "120 of these molecules, of up to 25 atoms, were drawn at random and calculated again from other starts, with twice the search. Of 63 main-group ones, 59 kept their ionisation energies and adiabatic affinity within 0.05 eV (about 0.5% of an ionisation energy), and in 1 a value changed by over 0.2 eV or only one search found the ion. Of 57 with a transition metal, 54 kept their ionisation energies and adiabatic affinity within 0.05 eV (about 0.5% of an ionisation energy), and in none a value changed by over 0.2 eV or only one search found the ion.", "check_in_a_second_code": "Psi4 1.11 repeated ωB97M-V's single points for 56 small molecules drawn at random, from its own first guess and with no search for the electronic state. Of 99 adiabatic ionisation energies and affinities, 88 agree within 0.02 eV (about 0.2% of an ionisation energy, or 1% of an affinity), and 9 differ by over 0.1 eV. In 8 of those Psi4's total energies are the higher, as they would be if it stopped in a higher state. The median difference is 0.3 meV. ", "doubts": ["Some of these results are doubtful; see the notes after them."], "ionisation": {"vertical_ionisation_energy": {"eV": {"ωB97M-V": 11.73, "PBE0-D3(BJ)": 11.45, "r²SCAN-D4": 11.3, "B2GP-PLYP-D3(BJ)": 11.48, "CCSD(T)": 11.53}, "agreement": "They agree on its sign, and span 0.43 eV (4% of ωB97M-V's).", "of_which_eV": {"spin–orbit": 0.0}}, "adiabatic_ionisation_energy": {"the_ion_is": "rearranged", "eV": {"ωB97M-V": 8.32, "PBE0-D3(BJ)": 8.26, "r²SCAN-D4": 8.33, "B2GP-PLYP-D3(BJ)": 8.25, "CCSD(T)": 8.32}, "agreement": "They agree on its sign, and span 0.08 eV (1% of ωB97M-V's).", "of_which_eV": {"zero-point": 0.07, "spin–orbit": 0.0}}, "the_ion's_relaxation_from_the_neutral's_structure_in_ωB97M-V_eV": -3.49, "the_orbital_that_is_emptied_in_ωB97M-V": {"percent_on": {"H 1s": 59, "Nb 4d": 31, "O 2p": 6}, "rms_radius_Å": 1.6, "without_that_electron_it_is_a": "doublet"}, "notes": ["Nb(O)H3⁺ has 1 new H–H contact at a bonding distance (0.79 Å).", "A spectrum is unlikely to show the adiabatic value, since that form is so unlike the neutral, and a barrier may lie between them.", "In the search's def2-SVP, the lowest form with the neutral's bonds is a doublet 2.8 eV higher, which may not be a minimum."]}, "attachment": {"vertical_electron_affinity": {"eV": {"ωB97M-V": 1.16, "PBE0-D3(BJ)": 1.11, "r²SCAN-D4": 1.07, "B2GP-PLYP-D3(BJ)": 0.98, "CCSD(T)": 1.08}, "agreement": "They agree on its sign, and span 0.18 eV (16% of ωB97M-V's).", "of_which_eV": {"spin–orbit": 0.01}}, "adiabatic_electron_affinity": {"eV": {"ωB97M-V": 1.62, "PBE0-D3(BJ)": 1.54, "r²SCAN-D4": 1.49, "B2GP-PLYP-D3(BJ)": 1.43, "CCSD(T)": 1.54}, "agreement": "They agree on its sign, and span 0.19 eV (12% of ωB97M-V's).", "of_which_eV": {"zero-point": 0.12, "spin–orbit": 0.0}}, "anion's_vertical_detachment_energy": {"eV": {"ωB97M-V": 1.93, "PBE0-D3(BJ)": 1.86, "r²SCAN-D4": 1.79, "B2GP-PLYP-D3(BJ)": 1.71, "CCSD(T)": 1.8}, "agreement": "They agree on its sign, and span 0.22 eV (11% of ωB97M-V's).", "of_which_eV": {"spin–orbit": 0.0}}, "the_ion's_relaxation_from_the_neutral's_structure_in_ωB97M-V_eV": -0.36, "the_extra_electron's_orbital_in_the_relaxed_anion_in_ωB97M-V": {"percent_on": {"Nb 4d": 84, "H 1s": 7, "beyond the free atoms' filled and partly filled shells": 4}, "rms_radius_Å": 1.5, "without_that_electron_it_is_a": "singlet"}}, "breaking": {"a_threshold_is": "The least energy that an electron has to bring, for two parts at rest in their lowest forms. An ion can appear later than that, since no barrier or rate of breaking is calculated, and attachment happens only at the molecule's resonances, which aren't calculated either. A negative threshold means that the step gives out energy. To break a bond into neutrals or an ion pair, an electron usually has to excite the molecule first, which can take several eV more than the energy given. Only the breaks that are listed were calculated, and another, such as one within a ligand or the loss of H2 or HX, may need less.", "breaks": [{"parts": [{"species": "NbH3", "name": "niobium trihydride", "spins": {"NbH3": "triplet", "NbH3⁺": "doublet", "NbH3⁻": "quartet"}, "in_ωB97M-V_eV": {"adiabatic ionisation energy": 8.01, "adiabatic electron affinity": 1.32}}, {"species": "O", "name": "oxygen atom", "spins": {"O": "triplet", "O⁺": "quartet", "O⁻": "doublet"}, "in_ωB97M-V_eV": {"adiabatic ionisation energy": 13.79, "adiabatic electron affinity": 1.47}}], "thresholds": [{"bond dissociation energy at 0 K": "Nb(O)H3 → NbH3 + O", "eV": {"ωB97M-V": 7.77, "PBE0-D3(BJ)": 7.71, "r²SCAN-D4": 8.04, "B2GP-PLYP-D3(BJ)": 8.2, "CCSD(T)": 8.18}, "agreement": "They agree on its sign, and span 0.49 eV (6% of ωB97M-V's).", "of_which_eV": {"zero-point": -0.19, "spin–orbit": -0.03}}, {"dissociative ionisation": "e⁻ + Nb(O)H3 → NbH3⁺ + O + 2 e⁻", "eV": {"ωB97M-V": 15.78, "PBE0-D3(BJ)": 15.77, "r²SCAN-D4": 16.16, "B2GP-PLYP-D3(BJ)": 16.2, "CCSD(T)": 16.17}, "agreement": "They agree on its sign, and span 0.43 eV (3% of ωB97M-V's).", "of_which_eV": {"zero-point": -0.14, "spin–orbit": -0.01}, "dissociation_energy_of_Nb(O)H3⁺_into_these_in_ωB97M-V_eV": 7.46}, {"dissociative ionisation": "e⁻ + Nb(O)H3 → NbH3 + O⁺ + 2 e⁻", "eV": {"ωB97M-V": 21.55, "PBE0-D3(BJ)": 21.54, "r²SCAN-D4": 21.73, "B2GP-PLYP-D3(BJ)": 21.85, "CCSD(T)": 21.68}, "agreement": "They agree on its sign, and span 0.31 eV (1% of ωB97M-V's).", "of_which_eV": {"zero-point": -0.19, "spin–orbit": -0.03}, "dissociation_energy_of_Nb(O)H3⁺_into_these_in_ωB97M-V_eV": 13.24}, {"dissociative attachment": "e⁻ + Nb(O)H3 → NbH3⁻ + O", "eV": {"ωB97M-V": 6.44, "PBE0-D3(BJ)": 6.32, "r²SCAN-D4": 6.59, "B2GP-PLYP-D3(BJ)": 6.92, "CCSD(T)": 6.8}, "agreement": "They agree on its sign, and span 0.60 eV (9% of ωB97M-V's).", "of_which_eV": {"zero-point": -0.25, "spin–orbit": 0.0}, "dissociation_energy_of_Nb(O)H3⁻_into_these_in_ωB97M-V_eV": 8.07}, {"dissociative attachment": "e⁻ + Nb(O)H3 → NbH3 + O⁻", "eV": {"ωB97M-V": 6.3, "PBE0-D3(BJ)": 6.34, "r²SCAN-D4": 6.55, "B2GP-PLYP-D3(BJ)": 6.82, "CCSD(T)": 6.79}, "agreement": "They agree on its sign, and span 0.52 eV (8% of ωB97M-V's).", "of_which_eV": {"zero-point": -0.19, "spin–orbit": -0.03}, "dissociation_energy_of_Nb(O)H3⁻_into_these_in_ωB97M-V_eV": 7.92}, {"ion pair": "e⁻ + Nb(O)H3 → NbH3⁺ + O⁻ + e⁻", "eV": {"ωB97M-V": 14.31, "PBE0-D3(BJ)": 14.41, "r²SCAN-D4": 14.67, "B2GP-PLYP-D3(BJ)": 14.82, "CCSD(T)": 14.78}, "agreement": "They agree on its sign, and span 0.51 eV (4% of ωB97M-V's).", "of_which_eV": {"zero-point": -0.14, "spin–orbit": -0.01}}]}, {"parts": [{"species": "Nb(O)H2", "name": "dihydridooxoniobium", "spins": {"Nb(O)H2": "doublet", "Nb(O)H2⁺": "triplet", "Nb(O)H2⁻": "triplet"}, "in_ωB97M-V_eV": {"adiabatic ionisation energy, to Nb(O)H2⁺ (rearranged)": 7.85, "adiabatic electron affinity": 1.53}, "notes": ["Nb(O)H2⁺ has 1 new H–H contact at a bonding distance (0.78 Å).", "In the search's def2-SVP, the lowest form with the neutral's bonds is a singlet 0.3 eV higher, which may not be a minimum."]}, {"species": "H", "name": "hydrogen atom", "spins": {"H": "doublet", "H⁺": "singlet", "H⁻": "singlet"}, "in_ωB97M-V_eV": {"adiabatic ionisation energy": 13.45, "adiabatic electron affinity": 0.76}}], "thresholds": [{"bond dissociation energy at 0 K": "Nb(O)H3 → Nb(O)H2 + H", "eV": {"ωB97M-V": 2.89, "PBE0-D3(BJ)": 2.79, "r²SCAN-D4": 2.88, "B2GP-PLYP-D3(BJ)": 2.88, "CCSD(T)": 2.96}, "agreement": "They agree on its sign, and span 0.17 eV (6% of ωB97M-V's).", "of_which_eV": {"zero-point": -0.22, "spin–orbit": 0.0}}, {"dissociative ionisation": "e⁻ + Nb(O)H3 → Nb(O)H2⁺ (rearranged) + H + 2 e⁻", "eV": {"ωB97M-V": 10.74, "PBE0-D3(BJ)": 10.65, "r²SCAN-D4": 10.89, "B2GP-PLYP-D3(BJ)": 10.69, "CCSD(T)": 10.85}, "agreement": "They agree on its sign, and span 0.24 eV (2% of ωB97M-V's).", "of_which_eV": {"zero-point": -0.14, "spin–orbit": 0.0}, "dissociation_energy_of_Nb(O)H3⁺_into_these_in_ωB97M-V_eV": 2.42}, {"dissociative ionisation": "e⁻ + Nb(O)H3 → Nb(O)H2 + H⁺ + 2 e⁻", "eV": {"ωB97M-V": 16.35, "PBE0-D3(BJ)": 16.43, "r²SCAN-D4": 16.48, "B2GP-PLYP-D3(BJ)": 16.45, "CCSD(T)": 16.56}, "agreement": "They agree on its sign, and span 0.21 eV (1% of ωB97M-V's).", "of_which_eV": {"zero-point": -0.22, "spin–orbit": 0.0}, "dissociation_energy_of_Nb(O)H3⁺_into_these_in_ωB97M-V_eV": 8.03}, {"dissociative attachment": "e⁻ + Nb(O)H3 → Nb(O)H2⁻ + H", "eV": {"ωB97M-V": 1.37, "PBE0-D3(BJ)": 1.29, "r²SCAN-D4": 1.43, "B2GP-PLYP-D3(BJ)": 1.5, "CCSD(T)": 1.47}, "agreement": "They agree on its sign, and span 0.21 eV (15% of ωB97M-V's).", "of_which_eV": {"zero-point": -0.29, "spin–orbit": 0.0}, "dissociation_energy_of_Nb(O)H3⁻_into_these_in_ωB97M-V_eV": 2.99}, {"dissociative attachment": "e⁻ + Nb(O)H3 → Nb(O)H2 + H⁻", "eV": {"ωB97M-V": 2.13, "PBE0-D3(BJ)": 2.21, "r²SCAN-D4": 2.2, "B2GP-PLYP-D3(BJ)": 2.37, "CCSD(T)": 2.23}, "agreement": "They agree on its sign, and span 0.24 eV (11% of ωB97M-V's).", "of_which_eV": {"zero-point": -0.22, "spin–orbit": 0.0}, "dissociation_energy_of_Nb(O)H3⁻_into_these_in_ωB97M-V_eV": 3.75}, {"ion pair": "e⁻ + Nb(O)H3 → Nb(O)H2⁺ (rearranged) + H⁻ + e⁻", "eV": {"ωB97M-V": 9.98, "PBE0-D3(BJ)": 10.07, "r²SCAN-D4": 10.21, "B2GP-PLYP-D3(BJ)": 10.18, "CCSD(T)": 10.13}, "agreement": "They agree on its sign, and span 0.23 eV (2% of ωB97M-V's).", "of_which_eV": {"zero-point": -0.14, "spin–orbit": 0.0}}]}], "notes": ["In ωB97M-V the lowest dissociative ionisation here is e⁻ + Nb(O)H3 → Nb(O)H2⁺ (rearranged) + H + 2 e⁻, at 10.74 eV. It's the lowest in the other methods too.", "Of the thresholds given, the lowest whose ion keeps its own bonds is e⁻ + Nb(O)H3 → NbH3⁺ + O + 2 e⁻, at 15.78 eV.", "In ωB97M-V the lowest dissociative attachment here is e⁻ + Nb(O)H3 → Nb(O)H2⁻ + H, at 1.37 eV. It's the lowest in the other methods too."]}, "structures": [{"species": "Nb(O)H3", "spin": "singlet", "in_ωB97X-D3(BJ)": {"parts": [{"part": "Nb", "count": 1, "Hirshfeld_charge_e": 0.81}, {"part": "O", "count": 1, "distances_Å": {"Nb–O": 1.666}, "Hirshfeld_charge_e": -0.35}, {"part": "H", "count": 3, "distances_Å": {"Nb–H": 1.772}, "Hirshfeld_charge_e": -0.16}], "angles_degrees": {"H–Nb–H": [114], "H–Nb–O": [104]}, "zero_point_energy_eV": 0.611, "harmonic_wavenumbers_cm⁻¹": "582 584 637 693 693 1100 1842 1842 1878", "atoms_Å": "Nb 0.000 0.000 0.000; O 0.412 -1.614 -0.013; H 0.101 0.477 -1.704; H 1.225 0.743 1.043; H -1.641 0.013 0.670"}}, {"species": "Nb(O)H3⁺", "spin": "doublet", "⟨S²⟩_in_ωB97M-V": 0.75, "starts_relaxed": {"by the learned potential": 22, "by DFT": 10}, "in_ωB97X-D3(BJ)": {"parts": [{"part": "Nb", "count": 1, "Hirshfeld_charge_e": 1.16, "Hirshfeld_spin": 0.95}, {"part": "O", "count": 1, "distances_Å": {"Nb–O": 1.639}, "Hirshfeld_charge_e": -0.25, "Hirshfeld_spin": -0.04}, {"part": "H", "count": 1, "distances_Å": {"Nb–H": 2.018}, "Hirshfeld_charge_e": 0.1, "Hirshfeld_spin": 0.02}, {"part": "H", "count": 1, "distances_Å": {"Nb–H": 1.727}, "Hirshfeld_charge_e": -0.09, "Hirshfeld_spin": 0.02}, {"part": "H", "count": 1, "distances_Å": {"Nb–H": 2.048}, "Hirshfeld_charge_e": 0.08, "Hirshfeld_spin": 0.04}], "angles_degrees": {"H–Nb–H": [22, 64, 87], "H–Nb–O": [97, 100]}, "zero_point_energy_eV": 0.679, "harmonic_wavenumbers_cm⁻¹": "310 415 579 660 864 1142 1295 1941 3745", "atoms_Å": "Nb 0.000 0.000 0.000; O 0.150 -1.607 -0.286; H -1.692 0.297 -1.059; H -1.461 0.017 0.920; H -1.163 0.443 -1.626"}}, {"species": "Nb(O)H3⁻", "spin": "doublet", "⟨S²⟩_in_ωB97M-V": 0.75, "starts_relaxed": {"by the learned potential": 22, "by DFT": 9}, "in_ωB97X-D3(BJ)": {"parts": [{"part": "Nb", "count": 1, "Hirshfeld_charge_e": 0.3, "Hirshfeld_spin": 0.93}, {"part": "O", "count": 1, "distances_Å": {"Nb–O": 1.714}, "Hirshfeld_charge_e": -0.51, "Hirshfeld_spin": -0.01}, {"part": "H", "count": 2, "distances_Å": {"Nb–H": 1.828}, "Hirshfeld_charge_e": -0.25, "Hirshfeld_spin": 0.03}, {"part": "H", "count": 1, "distances_Å": {"Nb–H": 1.904}, "Hirshfeld_charge_e": -0.28, "Hirshfeld_spin": 0.01}], "angles_degrees": {"H–Nb–H": [91, 115], "H–Nb–O": [107, 117]}, "zero_point_energy_eV": 0.496, "harmonic_wavenumbers_cm⁻¹": "190 466 506 554 618 992 1468 1552 1648", "atoms_Å": "Nb 0.000 0.000 0.000; O 0.294 -1.683 -0.132; H -0.227 0.646 -1.695; H 1.185 1.010 1.095; H -1.780 0.219 0.364"}}], "notes_on_the_results": {"doubts": ["ωB97M-V is 0.49 eV from CCSD(T) for e⁻ + Nb(O)H3 → NbH3 + O⁻ (and over 0.35 eV for 4 more thresholds), so the main value is unsure.", "CCSD(T) is unsure, since its triples move it by 0.76 eV for e⁻ + Nb(O)H3 → NbH3 + O⁺ + 2 e⁻ (and over 0.6 eV for 3 more thresholds).", "NbH3 keeps 1 imaginary mode, of up to 93i cm⁻¹, which pushing the atoms that way didn't remove.", "The singlet of Nb(O)H2⁺ lies too close to its triplet to be sure of its spin."]}, "run_times": ["ωB97X-D3(BJ) relaxations of a neutral species, with its vibrations, and its single points in four functionals and with spin–orbit coupling, and its ions at that structure, its Hartree–Fock orbitals and its dipole in small fields, in PySCF, 5 runs (1 to 5 atoms): 6 to 225 s each on 4 vCPUs (AMD EPYC).", "CCSD(T) in a quadruple-zeta basis, in PySCF, 6 runs (4 to 5 atoms): 55 to 215 s each on 8 vCPUs (AMD EPYC, Intel Xeon).", "search over the ions' shapes, conformers and spins, with the learned potential OrbMol-v2, 3 runs (4 to 5 atoms): 33 to 37 s each on 4 vCPUs (AMD EPYC).", "ωB97X-D3(BJ) relaxations of a cation, with its vibrations, and its single points in four functionals and with spin–orbit coupling, in PySCF, 7 runs (1 to 5 atoms): 4 to 314 s each on 4 vCPUs (AMD EPYC).", "ωB97X-D3(BJ) relaxations of an anion, with its vibrations, and its single points in four functionals and with spin–orbit coupling, in PySCF, 5 runs (1 to 5 atoms): 4 to 249 s each on 4 vCPUs (AMD EPYC).", "search over shapes, conformers and spins, with the learned potential OrbMol-v2 (4 atoms): 14 s on 4 vCPUs (AMD EPYC).", "CCSD(T) in a quadruple-zeta basis, in PySCF, 9 runs (1 to 4 atoms): 4 to 82 s each on 4 vCPUs (AMD EPYC)."]}